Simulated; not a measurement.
{"formula": "Na2H2P2O7", "space_group": "Fddd", "property": "orbital make-up of the electronic states", "method": {"name": "r²SCAN, with Löwdin's projections of the states", "program": "our DFT code", "known_error": "In our tests on 61 crystals, our DFT code and VASP agreed within 0.05 eV on a centre and 1 point on a share nine times in ten, but another choice of orbitals often changes a share by 10 to 60% of itself, and typically moves a centre by 0.1 eV, or by 0.3 for an early metal's d and 0.7 for a metal's p."}, "notes": ["Our DFT code projects the states on free atoms' orbitals, made orthogonal by Löwdin's method, and our own script averages over energy, so counts and shares are approximate.", "A shell's centre is the mean energy of the middle 80% of its filled states, over all its element's atoms, and its marks are the means around their 10% and 90% points. Its count includes its share of the bonds, so a formally empty shell has one too.", "What a shell has below the lowest energy that is counted, as in the 2s bands of N, O and F, is left out, so its count can be short.", "Energies are from the valence-band top, and states are counted down to −12 eV. A shell may have gaps between its marks, so its centre is a mean and needn't be a level. Weight in a distant band can pull a mark far out, and the centre too.", "The shares of the highest filled and the lowest empty state are means over any states that are degenerate with them. Those within 0.3 eV can differ, since a flatter band nearby can outweigh that state.", "The remaining notes are on the crystal's structure and ground state.", "The gap in r²SCAN is typically 20 to 30% too narrow, by our tests."], "caution": "Some of these results are doubtful; see the notes after them.", "structure": {"origin_choice": 2, "cell": {"a": 6.839, "b": 12.273, "c": 27.235}, "sites": [["Na", "32h", 0.0253, 0.2668, 0.4235], ["H", "16f", 0.125, 0.4465, 0.125], ["H", "16g", 0.125, 0.125, 0.5084], ["P", "32h", 0.0328, 0.018, 0.302], ["O", "16g", 0.125, 0.125, 0.2776], ["O", "32h", 0.0288, 0.0442, 0.7439], ["O", "32h", 0.0674, 0.2867, 0.3339], ["O", "32h", 0.101, 0.3047, 0.6685]], "relaxed_in": "r²SCAN", "starting_structure": "a measured one from the Crystallography Open Database"}, "values": {"filled_shells": {"H 1s": {"electrons_per_atom": 0.4, "centre_eV": -7.38, "lower_mark_eV": -9.6, "upper_mark_eV": -4.7}, "P 3p": {"electrons_per_atom": 1.1, "centre_eV": -5.06, "lower_mark_eV": -8.7, "upper_mark_eV": -2.2}, "O 2p": {"electrons_per_atom": 5.1, "centre_eV": -2.6, "lower_mark_eV": -6.8, "upper_mark_eV": -0.4}}, "shares_within_0.3_eV_of_the_valence_band_top_percent": {"O 2p": 99, "the rest": 1}, "shares_within_0.3_eV_of_the_conduction_band_bottom_percent": {"O 2p": 3, "H 1s": 3, "P 3p": 2, "the rest": 92}, "shares_of_the_highest_filled_state_percent": {"O 2p": 99, "the rest": 1}, "shares_of_the_lowest_empty_state_percent": {"H 1s": 2, "O 2p": 2, "P 3p": 2, "the rest": 94}}, "ground_state": {"method": "r²SCAN", "program": "our DFT code", "energy_above_hull_meV_per_atom": 0, "magnetic_order": "none"}, "notes_on_the_results": {"notes": ["The rest of the states lies in shells that aren't named, such as most elements' outer s, or in no orbital, as between the atoms. At the conduction-band bottom it is so large that the named shells are a poor description. Most metals' empty p shells aren't projected on, so their neighbours' counts and shares take in part of that weight."]}, "run_times": {"this_property": ["Our DFT code, r²SCAN single point with density of states (52 atoms, 5×5×5 k-mesh, 10×10×10 k-mesh for the density of states): 2.1 min on 16 vCPUs (AMD EPYC)."]}}